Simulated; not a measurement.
{"material": "amorphous Zn₀.₈Zr₀.₂O₁.₂ on GaN", "family": "amorphous insulators on GaN and silicon carbide", "design": {"channel": "GaN", "host": "Zn", "guest": "Zr", "share": 0.2, "nitrogen": 0}, "what": "one periodic stack of partly crystallised Zn₀.₈Zr₀.₂O₁.₂ and GaN(0001), with two interfaces", "formula": "Ga120Zn48Zr12H18N120O81", "method": "Quenched from the melt with the learned potential PET-MAD, and partly relaxed in r²SCAN with the channel's inner planes held. The barriers use this stack's line-up, HSE06 edges for the channel, and dielectric-dependent PBE0 edges for the vibrating glass. The channel is two mirrored halves, whose backs are capped with hydrogen and face each other across a gap.", "check_against_measurements": {"summary": "Barriers for holes were compared with 18 photoemission values from three groups, mostly of simple oxides on GaN. A change of insulator within one group's values was 0.63 eV off, against 1.03 eV for predicting no change, but among the metal oxides alone it was hardly better than predicting no change. Barriers for electrons failed the same check (1.6 eV off, no better than no change), and oxynitrides, the interface's own dipole and the other properties are unchecked.", "properties": {"barrier for holes": {"bar": "missed, with an error in a change of 0.63 eV, where 0.5 was allowed and predicting no change gives 1.03", "least_change_taken_as_resolved": "0.65 eV"}}, "failed": {"barrier for electrons": "an error in a change of 1.63 eV, against a bar of 0.50 and 1.60 for predicting no change"}}, "known_limit": "Against 12 measured cases on GaN and SiC, ten of this method's conduction edges were within about 0.8 eV, as often high as low. MgO's was about 3 eV too low, and that of an oxide of Al and Ti 1.5 eV too high. So a change in the barrier for electrons between insulators was no better than predicting none.", "caveats": ["By our own rule, a cell is partly crystallised if its cations' strongest Bragg peak is over half a perfect crystal's. Glassy ones have 0.15 to 0.4 of it, and some lie between.", "The hybrid's gaps of these glasses can miss those of real films by about 2 eV either way. Silica's is 9.9 eV against a measured 8.9 (Afanas'ev and Stesmans, 2000), and MgO's barriers on GaN are 2.3 eV for holes and 0.1 for electrons, against a measured 1.2 and 2.8 (Supardan and colleagues, 2019)."], "against_photoemission": "This very pair wasn't compared. In the check's ZnO on GaN, the barrier for holes is 0.71 eV below one group's measured value. This design may miss by another amount.", "quench_ps": 14.4, "partly_crystallised": true, "strongest_bragg_peak_of_the_cations": 0.59, "barriers_ev": {"electrons": 0.104, "holes": 0.577}, "r2scan_gap_at_one_k_point_ev": 2.186, "largest_force_left_ev_angstrom": 0.087, "structure_from_learned_potential": {"lattice_angstrom": [[9.567, 5.524, 0.0], [-9.567, 5.524, 0.0], [0.0, 0.0, 46.962]], "sites_fractional": [["Ga", 0.002, 0.4992, 0.597], ["Ga", 0.1722, 0.8306, 0.5983], ["Ga", 0.003, 0.9962, 0.5972], ["Ga", 0.1678, 0.3288, 0.5964], ["Ga", 0.3387, 0.6638, 0.5976], ["Ga", 0.3345, 0.1614, 0.5964], ["Ga", 0.5006, 0.495, 0.5986], ["Ga", 0.67, 0.8307, 0.598], ["Ga", 0.505, 0.9976, 0.5951], ["Ga", 0.6695, 0.3298, 0.5963], ["Ga", 0.8366, 0.6658, 0.5984], ["Ga", 0.8375, 0.1664, 0.5975], ["N", 0.1712, 0.6646, 0.5841], ["N", 0.3357, 0.996, 0.5833], ["N", 0.168, 0.1624, 0.5831], ["N", 0.3354, 0.4957, 0.584], ["N", 0.5044, 0.8294, 0.5833], ["N", 0.5013, 0.3298, 0.5839], ["N", 0.6685, 0.6631, 0.5847], ["N", 0.8362, 0.9978, 0.5843], ["N", 0.6718, 0.1653, 0.5828], ["N", 0.8353, 0.5, 0.5838], ["N", 0.004, 0.8297, 0.5844], ["N", 0.0027, 0.3328, 0.5836], ["Ga", 0.1675, 0.6667, 0.5425], ["Ga", 0.3331, 0.9992, 0.5419], ["Ga", 0.1667, 0.166, 0.5419], ["Ga", 0.3339, 0.4996, 0.5424], ["Ga", 0.5006, 0.8323, 0.542], ["Ga", 0.5001, 0.3332, 0.5423], ["Ga", 0.6669, 0.6661, 0.5428], ["Ga", 0.8335, 0.9997, 0.5425], ["Ga", 0.6677, 0.1668, 0.5417], ["Ga", 0.8337, 0.5005, 0.5422], ["Ga", 0.0006, 0.8326, 0.5425], ["Ga", 0.0002, 0.3333, 0.5421], ["N", 0.0, 0.5, 0.5285], ["N", 0.1667, 0.8333, 0.5285], ["N", 0.0, 0.0, 0.5285], ["N", 0.1667, 0.3333, 0.5285], ["N", 0.3333, 0.6667, 0.5285], ["N", 0.3333, 0.1667, 0.5285], ["N", 0.5, 0.5, 0.5285], ["N", 0.6667, 0.8333, 0.5285], ["N", 0.5, 0.0, 0.5285], ["N", 0.6667, 0.3333, 0.5285], ["N", 0.8333, 0.6667, 0.5285], ["N", 0.8333, 0.1667, 0.5285], ["Ga", 0.0, 0.5, 0.4868], ["Ga", 0.1667, 0.8333, 0.4868], ["Ga", 0.0, 0.0, 0.4868], ["Ga", 0.1667, 0.3333, 0.4868], ["Ga", 0.3333, 0.6667, 0.4868], ["Ga", 0.3333, 0.1667, 0.4868], ["Ga", 0.5, 0.5, 0.4868], ["Ga", 0.6667, 0.8333, 0.4868], ["Ga", 0.5, 0.0, 0.4868], ["Ga", 0.6667, 0.3333, 0.4868], ["Ga", 0.8333, 0.6667, 0.4868], ["Ga", 0.8333, 0.1667, 0.4868], ["N", 0.1667, 0.6667, 0.4732], ["N", 0.3333, 1.0, 0.4732], ["N", 0.1667, 0.1667, 0.4732], ["N", 0.3333, 0.5, 0.4732], ["N", 0.5, 0.8333, 0.4732], ["N", 0.5, 0.3333, 0.4732], ["N", 0.6667, 0.6667, 0.4732], ["N", 0.8333, 1.0, 0.4732], ["N", 0.6667, 0.1667, 0.4732], ["N", 0.8333, 0.5, 0.4732], ["N", 0.0, 0.8333, 0.4732], ["N", 1.0, 0.3333, 0.4732], ["Ga", 0.1667, 0.6667, 0.4315], ["Ga", 0.3333, 1.0, 0.4315], ["Ga", 0.1667, 0.1667, 0.4315], ["Ga", 0.3333, 0.5, 0.4315], ["Ga", 0.5, 0.8333, 0.4315], ["Ga", 0.5, 0.3333, 0.4315], ["Ga", 0.6667, 0.6667, 0.4315], ["Ga", 0.8333, 1.0, 0.4315], ["Ga", 0.6667, 0.1667, 0.4315], ["Ga", 0.8333, 0.5, 0.4315], ["Ga", 0.0, 0.8333, 0.4315], ["Ga", 1.0, 0.3333, 0.4315], ["N", 0.0, 0.5, 0.4179], ["N", 0.1667, 0.8333, 0.4179], ["N", 0.0, 0.0, 0.4179], ["N", 0.1667, 0.3333, 0.4179], ["N", 0.3333, 0.6667, 0.4179], ["N", 0.3333, 0.1667, 0.4179], ["N", 0.5, 0.5, 0.4179], ["N", 0.6667, 0.8333, 0.4179], ["N", 0.5, 0.0, 0.4179], ["N", 0.6667, 0.3333, 0.4179], ["N", 0.8333, 0.6667, 0.4179], ["N", 0.8333, 0.1667, 0.4179], ["Ga", 0.0, 0.5, 0.3762], ["Ga", 0.1667, 0.8333, 0.3762], ["Ga", 0.0, 0.0, 0.3762], ["Ga", 0.1667, 0.3333, 0.3762], ["Ga", 0.3333, 0.6667, 0.3762], ["Ga", 0.3333, 0.1667, 0.3762], ["Ga", 0.5, 0.5, 0.3762], ["Ga", 0.6667, 0.8333, 0.3762], ["Ga", 0.5, 0.0, 0.3762], ["Ga", 0.6667, 0.3333, 0.3762], ["Ga", 0.8333, 0.6667, 0.3762], ["Ga", 0.8333, 0.1667, 0.3762], ["N", 0.1667, 0.6667, 0.3626], ["N", 0.3333, 1.0, 0.3626], ["N", 0.1667, 0.1667, 0.3626], ["N", 0.3333, 0.5, 0.3626], ["N", 0.5, 0.8333, 0.3626], ["N", 0.5, 0.3333, 0.3626], ["N", 0.6667, 0.6667, 0.3626], ["N", 0.8333, 1.0, 0.3626], ["N", 0.6667, 0.1667, 0.3626], ["N", 0.8333, 0.5, 0.3626], ["N", 0.0, 0.8333, 0.3626], ["N", 1.0, 0.3333, 0.3626], ["H", 0.3333, 1.0, 0.3409], ["H", 0.1667, 0.1667, 0.3409], ["H", 0.3333, 0.5, 0.3409], ["H", 0.5, 0.8333, 0.3409], ["H", 0.6667, 0.6667, 0.3409], ["H", 0.6667, 0.1667, 0.3409], ["H", 0.8333, 0.5, 0.3409], ["H", 0.0, 0.8333, 0.3409], ["H", 1.0, 0.3333, 0.3409], ["Ga", 0.9984, 0.5023, 0.9996], ["Ga", 0.1694, 0.8352, 0.001], ["Ga", 0.9984, 0.003, 0.9993], ["Ga", 0.1657, 0.3378, 0.999], ["Ga", 0.3335, 0.6691, 0.0014], ["Ga", 0.329, 0.1669, 0.9999], ["Ga", 0.5007, 0.5009, 0.002], ["Ga", 0.6687, 0.8371, 0.9999], ["Ga", 0.5003, 0.0029, 0.0001], ["Ga", 0.6642, 0.3356, 0.9992], ["Ga", 0.8353, 0.6716, 0.999], ["Ga", 0.833, 0.1727, 0.0], ["N", 0.1652, 0.6672, 0.014], ["N", 0.3335, 0.002, 0.0138], ["N", 0.1624, 0.1697, 0.0133], ["N", 0.3322, 0.501, 0.0139], ["N", 0.5016, 0.8355, 0.014], ["N", 0.4982, 0.3324, 0.0142], ["N", 0.6691, 0.6707, 0.0136], ["N", 0.8335, 0.0047, 0.0131], ["N", 0.6665, 0.171, 0.0136], ["N", 0.8316, 0.5029, 0.0128], ["N", 0.0017, 0.8376, 0.0132], ["N", 0.0005, 0.3374, 0.0135], ["Ga", 0.1662, 0.6664, 0.0554], ["Ga", 0.3337, 0.0005, 0.0553], ["Ga", 0.166, 0.1672, 0.0549], ["Ga", 0.3327, 0.4996, 0.0554], ["Ga", 0.5007, 0.8338, 0.0553], ["Ga", 0.5, 0.3327, 0.0554], ["Ga", 0.6676, 0.6676, 0.0552], ["Ga", 0.8336, 0.0008, 0.055], ["Ga", 0.6668, 0.1675, 0.0551], ["Ga", 0.833, 0.5003, 0.0547], ["Ga", 0.0, 0.8339, 0.055], ["Ga", 0.0004, 0.3339, 0.055], ["N", 0.0, 0.5, 0.0689], ["N", 0.1667, 0.8333, 0.0689], ["N", 0.0, 0.0, 0.0689], ["N", 0.1667, 0.3333, 0.0689], ["N", 0.3333, 0.6667, 0.0689], ["N", 0.3333, 0.1667, 0.0689], ["N", 0.5, 0.5, 0.0689], ["N", 0.6667, 0.8333, 0.0689], ["N", 0.5, 0.0, 0.0689], ["N", 0.6667, 0.3333, 0.0689], ["N", 0.8333, 0.6667, 0.0689], ["N", 0.8333, 0.1667, 0.0689], ["Ga", 0.0, 0.5, 0.1106], ["Ga", 0.1667, 0.8333, 0.1106], ["Ga", 0.0, 0.0, 0.1106], ["Ga", 0.1667, 0.3333, 0.1106], ["Ga", 0.3333, 0.6667, 0.1106], ["Ga", 0.3333, 0.1667, 0.1106], ["Ga", 0.5, 0.5, 0.1106], ["Ga", 0.6667, 0.8333, 0.1106], ["Ga", 0.5, 0.0, 0.1106], ["Ga", 0.6667, 0.3333, 0.1106], ["Ga", 0.8333, 0.6667, 0.1106], ["Ga", 0.8333, 0.1667, 0.1106], ["N", 0.1667, 0.6667, 0.1242], ["N", 0.3333, 1.0, 0.1242], ["N", 0.1667, 0.1667, 0.1242], ["N", 0.3333, 0.5, 0.1242], ["N", 0.5, 0.8333, 0.1242], ["N", 0.5, 0.3333, 0.1242], ["N", 0.6667, 0.6667, 0.1242], ["N", 0.8333, 1.0, 0.1242], ["N", 0.6667, 0.1667, 0.1242], ["N", 0.8333, 0.5, 0.1242], ["N", 0.0, 0.8333, 0.1242], ["N", 1.0, 0.3333, 0.1242], ["Ga", 0.1667, 0.6667, 0.1659], ["Ga", 0.3333, 1.0, 0.1659], ["Ga", 0.1667, 0.1667, 0.1659], ["Ga", 0.3333, 0.5, 0.1659], ["Ga", 0.5, 0.8333, 0.1659], ["Ga", 0.5, 0.3333, 0.1659], ["Ga", 0.6667, 0.6667, 0.1659], ["Ga", 0.8333, 1.0, 0.1659], ["Ga", 0.6667, 0.1667, 0.1659], ["Ga", 0.8333, 0.5, 0.1659], ["Ga", 0.0, 0.8333, 0.1659], ["Ga", 1.0, 0.3333, 0.1659], ["N", 0.0, 0.5, 0.1795], ["N", 0.1667, 0.8333, 0.1795], ["N", 0.0, 0.0, 0.1795], ["N", 0.1667, 0.3333, 0.1795], ["N", 0.3333, 0.6667, 0.1795], ["N", 0.3333, 0.1667, 0.1795], ["N", 0.5, 0.5, 0.1795], ["N", 0.6667, 0.8333, 0.1795], ["N", 0.5, 0.0, 0.1795], ["N", 0.6667, 0.3333, 0.1795], ["N", 0.8333, 0.6667, 0.1795], ["N", 0.8333, 0.1667, 0.1795], ["Ga", 0.0, 0.5, 0.2212], ["Ga", 0.1667, 0.8333, 0.2212], ["Ga", 0.0, 0.0, 0.2212], ["Ga", 0.1667, 0.3333, 0.2212], ["Ga", 0.3333, 0.6667, 0.2212], ["Ga", 0.3333, 0.1667, 0.2212], ["Ga", 0.5, 0.5, 0.2212], ["Ga", 0.6667, 0.8333, 0.2212], ["Ga", 0.5, 0.0, 0.2212], ["Ga", 0.6667, 0.3333, 0.2212], ["Ga", 0.8333, 0.6667, 0.2212], ["Ga", 0.8333, 0.1667, 0.2212], ["N", 0.1667, 0.6667, 0.2348], ["N", 0.3333, 1.0, 0.2348], ["N", 0.1667, 0.1667, 0.2348], ["N", 0.3333, 0.5, 0.2348], ["N", 0.5, 0.8333, 0.2348], ["N", 0.5, 0.3333, 0.2348], ["N", 0.6667, 0.6667, 0.2348], ["N", 0.8333, 1.0, 0.2348], ["N", 0.6667, 0.1667, 0.2348], ["N", 0.8333, 0.5, 0.2348], ["N", 0.0, 0.8333, 0.2348], ["N", 1.0, 0.3333, 0.2348], ["H", 0.3333, 1.0, 0.2566], ["H", 0.1667, 0.1667, 0.2566], ["H", 0.3333, 0.5, 0.2566], ["H", 0.5, 0.8333, 0.2566], ["H", 0.6667, 0.6667, 0.2566], ["H", 0.6667, 0.1667, 0.2566], ["H", 0.8333, 0.5, 0.2566], ["H", 0.0, 0.8333, 0.2566], ["H", 1.0, 0.3333, 0.2566], ["Zn", 0.6633, 0.6405, 0.787], ["O", 0.1559, 0.304, 0.6357], ["Zr", 0.5051, 0.839, 0.936], ["O", 0.6291, 0.5901, 0.7478], ["O", 0.0937, 0.3994, 0.8346], ["Zr", 0.9875, 0.3481, 0.9311], ["O", 0.8208, 0.3494, 0.9136], ["O", 0.3355, 0.6743, 0.9619], ["Zn", 0.65, 0.4252, 0.7617], ["O", 0.6706, 0.0221, 0.7939], ["Zn", 0.1578, 0.0857, 0.8246], ["Zn", 0.3597, 0.9941, 0.6555], ["O", 0.8168, 0.4731, 0.7391], ["Zn", 0.9522, 0.2233, 0.8247], ["Zr", 0.5052, 0.2804, 0.8258], ["Zn", 0.6595, 0.661, 0.9421], ["Zr", 0.8564, 0.0246, 0.7758], ["O", 0.9848, 0.0675, 0.8085], ["O", 0.0554, 0.668, 0.6911], ["O", 0.3556, 0.0881, 0.8479], ["O", 0.6742, 0.324, 0.6356], ["O", 0.9691, 0.5899, 0.802], ["Zn", 0.1808, 0.6533, 0.6564], ["Zn", 0.7111, 0.192, 0.7726], ["O", 0.3274, 0.2088, 0.7991], ["Zn", 0.3634, 0.5171, 0.6649], ["O", 0.6783, 0.5532, 0.9093], ["Zr", 0.1739, 0.1666, 0.6606], ["O", 0.4938, 0.6585, 0.9195], ["O", 0.8424, 0.529, 0.8654], ["Zn", 0.2117, 0.8424, 0.7056], ["O", 0.3702, 0.9688, 0.7338], ["Zn", 0.5094, 0.8348, 0.6547], ["O", 0.6815, 0.8441, 0.9598], ["O", 0.5183, 0.1783, 0.901], ["Zr", 0.0471, 0.8637, 0.9367], ["Zr", 0.2936, 0.8809, 0.8315], ["O", 0.1847, 0.4914, 0.678], ["O", 0.1823, 0.704, 0.8566], ["O", 0.9955, 0.1034, 0.6864], ["Zn", 0.0278, 0.8265, 0.7844], ["O", 0.3544, 0.9641, 0.7888], ["O", 0.1661, 0.8225, 0.9611], ["O", 0.378, 0.5523, 0.8661], ["O", 0.9918, 0.1728, 0.9148], ["O", 0.2812, 0.718, 0.8035], ["O", 0.9031, 0.2471, 0.7837], ["O", 0.1653, 0.1836, 0.8614], ["Zn", 0.0269, 0.5952, 0.8828], ["O", 0.4416, 0.7789, 0.7473], ["Zn", 0.3654, 0.157, 0.7055], ["Zn", 0.0168, 0.8278, 0.6576], ["Zr", 0.5438, 0.9497, 0.7174], ["O", 0.5771, 0.2427, 0.7834], ["O", 0.8414, 0.6704, 0.639], ["Zn", 0.5064, 0.0014, 0.8883], ["O", 0.6458, 0.4839, 0.8068], ["O", 0.8764, 0.8014, 0.7023], ["Zn", 0.6963, 0.339, 0.8814], ["O", 0.1265, 0.5243, 0.7477], ["Zn", 0.8127, 0.5105, 0.937], ["Zn", 0.9668, 0.0713, 0.8791], ["Zn", 0.48, 0.3233, 0.945], ["O", 0.6762, 0.8286, 0.6383], ["O", 0.7042, 0.9152, 0.7397], ["Zn", 0.6882, 0.7496, 0.7213], ["Zn", 0.8287, 0.0262, 0.9401], ["Zn", 0.5267, 0.463, 0.7109], ["O", 0.3881, 0.8526, 0.6855], ["Zr", 0.2784, 0.7842, 0.7645], ["O", 0.6553, 0.3373, 0.9591], ["O", 0.5146, 0.9958, 0.6339], ["O", 0.483, 0.9339, 0.8497], ["Zn", 0.8699, 0.624, 0.7103], ["Zn", 0.8362, 0.0016, 0.6556], ["Zn", 0.0508, 0.3352, 0.7565], ["Zn", 0.0104, 0.3449, 0.6564], ["O", 0.5492, 0.6297, 0.6902], ["O", 0.216, 0.0976, 0.7382], ["Zn", 0.9743, 0.5515, 0.7631], ["O", 0.5021, 0.4873, 0.6382], ["O", 0.1625, 0.9836, 0.6868], ["Zn", 0.2288, 0.3805, 0.856], ["Zn", 0.6592, 0.0774, 0.8348], ["O", 0.354, 0.3316, 0.9138], ["Zn", 0.3473, 0.5052, 0.943], ["O", 0.5107, 0.1596, 0.6807], ["O", 0.8681, 0.8657, 0.8714], ["O", 0.358, 0.8208, 0.9077], ["O", 0.9918, 0.9978, 0.9588], ["O", 0.688, 0.0091, 0.6836], ["Zr", 0.0232, 0.9934, 0.7214], ["Zn", 0.8112, 0.4976, 0.826], ["Zn", 0.3151, 0.6662, 0.882], ["O", 0.128, 0.5271, 0.9086], ["Zn", 0.7047, 0.3149, 0.7088], ["O", 0.3526, 0.6657, 0.6368], ["Zr", 0.3329, 0.1752, 0.8864], ["O", 0.48, 0.3591, 0.8616], ["O", 0.7028, 0.4716, 0.6868], ["Zn", 0.0685, 0.5024, 0.7073], ["O", 0.9827, 0.7008, 0.9111], ["O", 0.8455, 0.6873, 0.9592], ["O", 0.7093, 0.8145, 0.801], ["O", 0.6725, 0.2634, 0.8402], ["O", 0.1169, 0.8933, 0.8194], ["O", 0.9779, 0.1481, 0.7403], ["Zn", 0.8259, 0.6853, 0.8835], ["Zn", 0.1742, 0.6661, 0.9411], ["Zn", 0.6528, 0.172, 0.9385], ["O", 0.4952, 0.2983, 0.7342], ["O", 0.9982, 0.5021, 0.6365], ["O", 0.825, 0.0819, 0.8509], ["O", 0.3239, 0.1475, 0.636], ["O", 0.1641, 0.3544, 0.9584], ["O", 0.1675, 0.0241, 0.9102], ["O", 0.5152, 0.9994, 0.9616], ["Zn", 0.5134, 0.3226, 0.6565], ["O", 0.892, 0.3326, 0.6919], ["Zn", 0.1658, 0.1841, 0.9391], ["O", 0.3459, 0.3083, 0.6837], ["Zn", 0.6688, 0.655, 0.6569], ["Zn", 0.7998, 0.899, 0.8372], ["Zn", 0.5668, 0.8354, 0.7788], ["Zn", 0.8541, 0.1537, 0.7084], ["Zn", 0.4982, 0.5151, 0.8902], ["O", 0.659, 0.0094, 0.9147], ["Zr", 0.3777, 0.1326, 0.7648], ["O", 0.0057, 0.9898, 0.637], ["Zn", 0.6687, 0.1542, 0.6556], ["O", 0.0945, 0.7627, 0.7509], ["O", 0.1817, 0.8278, 0.6383], ["O", 0.8452, 0.1716, 0.6372], ["O", 0.9967, 0.5034, 0.96], ["Zn", 0.8313, 0.4916, 0.6544], ["O", 0.5041, 0.4998, 0.963], ["O", 0.6765, 0.1503, 0.7317], ["O", 0.8403, 0.191, 0.9606], ["O", 0.9376, 0.9003, 0.7603], ["Zn", 0.1141, 0.5689, 0.8228], ["O", 0.3121, 0.1711, 0.9616]]}, "structure_after_r2scan": {"lattice_angstrom": [[9.567, 5.524, 0.0], [-9.567, 5.524, 0.0], [0.0, 0.0, 46.962]], "sites_fractional": [["Ga", 0.9998, 0.499, 0.5977], ["Ga", 0.1687, 0.8298, 0.5989], ["Ga", 0.0001, 0.996, 0.5976], ["Ga", 0.1647, 0.3289, 0.5966], ["Ga", 0.3361, 0.6634, 0.598], ["Ga", 0.3308, 0.1618, 0.5955], ["Ga", 0.4984, 0.4951, 0.5985], ["Ga", 0.6675, 0.8311, 0.598], ["Ga", 0.5022, 0.997, 0.5953], ["Ga", 0.6669, 0.3291, 0.5966], ["Ga", 0.8345, 0.6658, 0.5985], ["Ga", 0.8353, 0.1674, 0.598], ["N", 0.1685, 0.6644, 0.5845], ["N", 0.3326, 0.9954, 0.5834], ["N", 0.1642, 0.1625, 0.583], ["N", 0.3332, 0.4955, 0.5842], ["N", 0.5019, 0.8291, 0.5834], ["N", 0.4996, 0.3301, 0.5838], ["N", 0.6667, 0.6635, 0.5848], ["N", 0.834, 0.9986, 0.5845], ["N", 0.6693, 0.165, 0.583], ["N", 0.8333, 0.4995, 0.5842], ["N", 0.0018, 0.83, 0.5845], ["N", 0.0004, 0.3335, 0.5838], ["Ga", 0.1671, 0.6667, 0.5427], ["Ga", 0.3327, 0.9988, 0.542], ["Ga", 0.1659, 0.1661, 0.5418], ["Ga", 0.3335, 0.4996, 0.5425], ["Ga", 0.5004, 0.8323, 0.5421], ["Ga", 0.5002, 0.3335, 0.5422], ["Ga", 0.6667, 0.6663, 0.5428], ["Ga", 0.8333, 1.0, 0.5426], ["Ga", 0.6675, 0.1667, 0.5419], ["Ga", 0.8336, 0.5004, 0.5425], ["Ga", 0.0005, 0.8328, 0.5427], ["Ga", 0.9999, 0.3335, 0.5423], ["N", 0.0, 0.5, 0.5285], ["N", 0.1667, 0.8333, 0.5285], ["N", 0.0, 0.0, 0.5285], ["N", 0.1667, 0.3333, 0.5285], ["N", 0.3333, 0.6667, 0.5285], ["N", 0.3333, 0.1667, 0.5285], ["N", 0.5, 0.5, 0.5285], ["N", 0.6667, 0.8333, 0.5285], ["N", 0.5, 0.0, 0.5285], ["N", 0.6667, 0.3333, 0.5285], ["N", 0.8333, 0.6667, 0.5285], ["N", 0.8333, 0.1667, 0.5285], ["Ga", 0.0, 0.5, 0.4868], ["Ga", 0.1667, 0.8333, 0.4868], ["Ga", 0.0, 0.0, 0.4868], ["Ga", 0.1667, 0.3333, 0.4868], ["Ga", 0.3333, 0.6667, 0.4868], ["Ga", 0.3333, 0.1667, 0.4868], ["Ga", 0.5, 0.5, 0.4868], ["Ga", 0.6667, 0.8333, 0.4868], ["Ga", 0.5, 0.0, 0.4868], ["Ga", 0.6667, 0.3333, 0.4868], ["Ga", 0.8333, 0.6667, 0.4868], ["Ga", 0.8333, 0.1667, 0.4868], ["N", 0.1667, 0.6667, 0.4732], ["N", 0.3333, 1.0, 0.4732], ["N", 0.1667, 0.1667, 0.4732], ["N", 0.3333, 0.5, 0.4732], ["N", 0.5, 0.8333, 0.4732], ["N", 0.5, 0.3333, 0.4732], ["N", 0.6667, 0.6667, 0.4732], ["N", 0.8333, 1.0, 0.4732], ["N", 0.6667, 0.1667, 0.4732], ["N", 0.8333, 0.5, 0.4732], ["N", 0.0, 0.8333, 0.4732], ["N", 1.0, 0.3333, 0.4732], ["Ga", 0.1667, 0.6667, 0.4315], ["Ga", 0.3333, 1.0, 0.4315], ["Ga", 0.1667, 0.1667, 0.4315], ["Ga", 0.3333, 0.5, 0.4315], ["Ga", 0.5, 0.8333, 0.4315], ["Ga", 0.5, 0.3333, 0.4315], ["Ga", 0.6667, 0.6667, 0.4315], ["Ga", 0.8333, 1.0, 0.4315], ["Ga", 0.6667, 0.1667, 0.4315], ["Ga", 0.8333, 0.5, 0.4315], ["Ga", 0.0, 0.8333, 0.4315], ["Ga", 1.0, 0.3333, 0.4315], ["N", 0.0, 0.5, 0.4179], ["N", 0.1667, 0.8333, 0.4179], ["N", 0.0, 0.0, 0.4179], ["N", 0.1667, 0.3333, 0.4179], ["N", 0.3333, 0.6667, 0.4179], ["N", 0.3333, 0.1667, 0.4179], ["N", 0.5, 0.5, 0.4179], ["N", 0.6667, 0.8333, 0.4179], ["N", 0.5, 0.0, 0.4179], ["N", 0.6667, 0.3333, 0.4179], ["N", 0.8333, 0.6667, 0.4179], ["N", 0.8333, 0.1667, 0.4179], ["Ga", 0.0, 0.5, 0.3762], ["Ga", 0.1667, 0.8333, 0.3762], ["Ga", 0.0, 0.0, 0.3762], ["Ga", 0.1667, 0.3333, 0.3762], ["Ga", 0.3333, 0.6667, 0.3762], ["Ga", 0.3333, 0.1667, 0.3762], ["Ga", 0.5, 0.5, 0.3762], ["Ga", 0.6667, 0.8333, 0.3762], ["Ga", 0.5, 0.0, 0.3762], ["Ga", 0.6667, 0.3333, 0.3762], ["Ga", 0.8333, 0.6667, 0.3762], ["Ga", 0.8333, 0.1667, 0.3762], ["N", 0.1667, 0.6667, 0.3626], ["N", 0.3333, 1.0, 0.3626], ["N", 0.1667, 0.1667, 0.3626], ["N", 0.3333, 0.5, 0.3626], ["N", 0.5, 0.8333, 0.3626], ["N", 0.5, 0.3333, 0.3626], ["N", 0.6667, 0.6667, 0.3626], ["N", 0.8333, 1.0, 0.3626], ["N", 0.6667, 0.1667, 0.3626], ["N", 0.8333, 0.5, 0.3626], ["N", 0.0, 0.8333, 0.3626], ["N", 1.0, 0.3333, 0.3626], ["H", 0.3333, 1.0, 0.3409], ["H", 0.1667, 0.1667, 0.3409], ["H", 0.3333, 0.5, 0.3409], ["H", 0.5, 0.8333, 0.3409], ["H", 0.6667, 0.6667, 0.3409], ["H", 0.6667, 0.1667, 0.3409], ["H", 0.8333, 0.5, 0.3409], ["H", 0.0, 0.8333, 0.3409], ["H", 1.0, 0.3333, 0.3409], ["Ga", 0.9981, 0.502, 0.9998], ["Ga", 0.1691, 0.8354, 0.001], ["Ga", 0.9981, 0.003, 0.9993], ["Ga", 0.1659, 0.3383, 0.999], ["Ga", 0.3335, 0.6701, 0.0014], ["Ga", 0.3287, 0.1675, 0.9999], ["Ga", 0.5007, 0.5011, 0.002], ["Ga", 0.6685, 0.8372, 0.9998], ["Ga", 0.5007, 0.0033, 0.0001], ["Ga", 0.6639, 0.3355, 0.9992], ["Ga", 0.8348, 0.6713, 0.9989], ["Ga", 0.8334, 0.173, 0.0001], ["N", 0.1652, 0.6676, 0.014], ["N", 0.3335, 0.0025, 0.0137], ["N", 0.1621, 0.17, 0.0133], ["N", 0.3325, 0.5019, 0.0138], ["N", 0.5019, 0.8361, 0.0139], ["N", 0.4982, 0.3327, 0.0142], ["N", 0.6692, 0.6711, 0.0136], ["N", 0.8334, 0.0047, 0.0131], ["N", 0.6669, 0.1714, 0.0136], ["N", 0.8316, 0.503, 0.0128], ["N", 0.0015, 0.8376, 0.0131], ["N", 0.0008, 0.3376, 0.0137], ["Ga", 0.1661, 0.6665, 0.0554], ["Ga", 0.3337, 0.0006, 0.0552], ["Ga", 0.1659, 0.1673, 0.0549], ["Ga", 0.3326, 0.4997, 0.0553], ["Ga", 0.5007, 0.8339, 0.0553], ["Ga", 0.5, 0.3327, 0.0553], ["Ga", 0.6676, 0.6677, 0.0551], ["Ga", 0.8335, 0.0008, 0.0549], ["Ga", 0.6668, 0.1676, 0.055], ["Ga", 0.8328, 0.5003, 0.0547], ["Ga", 0.9999, 0.8339, 0.0549], ["Ga", 0.0005, 0.3339, 0.0551], ["N", 0.0, 0.5, 0.0689], ["N", 0.1667, 0.8333, 0.0689], ["N", 0.0, 0.0, 0.0689], ["N", 0.1667, 0.3333, 0.0689], ["N", 0.3333, 0.6667, 0.0689], ["N", 0.3333, 0.1667, 0.0689], ["N", 0.5, 0.5, 0.0689], ["N", 0.6667, 0.8333, 0.0689], ["N", 0.5, 0.0, 0.0689], ["N", 0.6667, 0.3333, 0.0689], ["N", 0.8333, 0.6667, 0.0689], ["N", 0.8333, 0.1667, 0.0689], ["Ga", 0.0, 0.5, 0.1106], ["Ga", 0.1667, 0.8333, 0.1106], ["Ga", 0.0, 0.0, 0.1106], ["Ga", 0.1667, 0.3333, 0.1106], ["Ga", 0.3333, 0.6667, 0.1106], ["Ga", 0.3333, 0.1667, 0.1106], ["Ga", 0.5, 0.5, 0.1106], ["Ga", 0.6667, 0.8333, 0.1106], ["Ga", 0.5, 0.0, 0.1106], ["Ga", 0.6667, 0.3333, 0.1106], ["Ga", 0.8333, 0.6667, 0.1106], ["Ga", 0.8333, 0.1667, 0.1106], ["N", 0.1667, 0.6667, 0.1242], ["N", 0.3333, 1.0, 0.1242], ["N", 0.1667, 0.1667, 0.1242], ["N", 0.3333, 0.5, 0.1242], ["N", 0.5, 0.8333, 0.1242], ["N", 0.5, 0.3333, 0.1242], ["N", 0.6667, 0.6667, 0.1242], ["N", 0.8333, 1.0, 0.1242], ["N", 0.6667, 0.1667, 0.1242], ["N", 0.8333, 0.5, 0.1242], ["N", 0.0, 0.8333, 0.1242], ["N", 1.0, 0.3333, 0.1242], ["Ga", 0.1667, 0.6667, 0.1659], ["Ga", 0.3333, 1.0, 0.1659], ["Ga", 0.1667, 0.1667, 0.1659], ["Ga", 0.3333, 0.5, 0.1659], ["Ga", 0.5, 0.8333, 0.1659], ["Ga", 0.5, 0.3333, 0.1659], ["Ga", 0.6667, 0.6667, 0.1659], ["Ga", 0.8333, 1.0, 0.1659], ["Ga", 0.6667, 0.1667, 0.1659], ["Ga", 0.8333, 0.5, 0.1659], ["Ga", 0.0, 0.8333, 0.1659], ["Ga", 1.0, 0.3333, 0.1659], ["N", 0.0, 0.5, 0.1795], ["N", 0.1667, 0.8333, 0.1795], ["N", 0.0, 0.0, 0.1795], ["N", 0.1667, 0.3333, 0.1795], ["N", 0.3333, 0.6667, 0.1795], ["N", 0.3333, 0.1667, 0.1795], ["N", 0.5, 0.5, 0.1795], ["N", 0.6667, 0.8333, 0.1795], ["N", 0.5, 0.0, 0.1795], ["N", 0.6667, 0.3333, 0.1795], ["N", 0.8333, 0.6667, 0.1795], ["N", 0.8333, 0.1667, 0.1795], ["Ga", 0.0, 0.5, 0.2212], ["Ga", 0.1667, 0.8333, 0.2212], ["Ga", 0.0, 0.0, 0.2212], ["Ga", 0.1667, 0.3333, 0.2212], ["Ga", 0.3333, 0.6667, 0.2212], ["Ga", 0.3333, 0.1667, 0.2212], ["Ga", 0.5, 0.5, 0.2212], ["Ga", 0.6667, 0.8333, 0.2212], ["Ga", 0.5, 0.0, 0.2212], ["Ga", 0.6667, 0.3333, 0.2212], ["Ga", 0.8333, 0.6667, 0.2212], ["Ga", 0.8333, 0.1667, 0.2212], ["N", 0.1667, 0.6667, 0.2348], ["N", 0.3333, 1.0, 0.2348], ["N", 0.1667, 0.1667, 0.2348], ["N", 0.3333, 0.5, 0.2348], ["N", 0.5, 0.8333, 0.2348], ["N", 0.5, 0.3333, 0.2348], ["N", 0.6667, 0.6667, 0.2348], ["N", 0.8333, 1.0, 0.2348], ["N", 0.6667, 0.1667, 0.2348], ["N", 0.8333, 0.5, 0.2348], ["N", 0.0, 0.8333, 0.2348], ["N", 1.0, 0.3333, 0.2348], ["H", 0.3333, 1.0, 0.2566], ["H", 0.1667, 0.1667, 0.2566], ["H", 0.3333, 0.5, 0.2566], ["H", 0.5, 0.8333, 0.2566], ["H", 0.6667, 0.6667, 0.2566], ["H", 0.6667, 0.1667, 0.2566], ["H", 0.8333, 0.5, 0.2566], ["H", 0.0, 0.8333, 0.2566], ["H", 1.0, 0.3333, 0.2566], ["Zn", 0.6674, 0.6403, 0.7872], ["O", 0.1463, 0.301, 0.6357], ["Zr", 0.5051, 0.8412, 0.9357], ["O", 0.641, 0.5898, 0.7479], ["O", 0.1528, 0.3836, 0.8202], ["Zr", 0.99, 0.3487, 0.9311], ["O", 0.8206, 0.3471, 0.9143], ["O", 0.3353, 0.6773, 0.962], ["Zn", 0.6529, 0.4207, 0.7624], ["O", 0.6681, 0.0152, 0.7945], ["Zn", 0.1558, 0.0751, 0.824], ["Zn", 0.3482, 0.9984, 0.6536], ["O", 0.8275, 0.4736, 0.7421], ["Zn", 0.9759, 0.2233, 0.8232], ["Zr", 0.5051, 0.2755, 0.8246], ["Zn", 0.659, 0.6608, 0.9418], ["Zr", 0.844, 0.0114, 0.7749], ["O", 0.9749, 0.0426, 0.8081], ["O", 0.0738, 0.6677, 0.6943], ["O", 0.3589, 0.0797, 0.8483], ["O", 0.6682, 0.3229, 0.636], ["O", 0.9839, 0.538, 0.8066], ["Zn", 0.1776, 0.6494, 0.6574], ["Zn", 0.7137, 0.1884, 0.7734], ["O", 0.3261, 0.1929, 0.7989], ["Zn", 0.3664, 0.5146, 0.667], ["O", 0.6758, 0.5508, 0.9091], ["Zr", 0.1672, 0.1667, 0.6606], ["O", 0.4926, 0.6586, 0.9197], ["O", 0.8429, 0.5291, 0.8657], ["Zn", 0.2296, 0.8506, 0.7037], ["O", 0.3675, 0.9521, 0.7353], ["Zn", 0.5042, 0.8345, 0.6549], ["O", 0.68, 0.8434, 0.9597], ["O", 0.5207, 0.18, 0.8998], ["Zr", 0.046, 0.8634, 0.9367], ["Zr", 0.2988, 0.8783, 0.8316], ["O", 0.1883, 0.4893, 0.6786], ["O", 0.1895, 0.6917, 0.8549], ["O", 0.9932, 0.0985, 0.6874], ["Zn", 0.039, 0.8409, 0.784], ["O", 0.3469, 0.9487, 0.7894], ["O", 0.1643, 0.822, 0.9611], ["O", 0.3797, 0.5521, 0.8659], ["O", 0.996, 0.1746, 0.9151], ["O", 0.3243, 0.7213, 0.8042], ["O", 0.9007, 0.232, 0.7841], ["O", 0.1647, 0.1724, 0.8607], ["Zn", 0.032, 0.6035, 0.8812], ["O", 0.4681, 0.7896, 0.751], ["Zn", 0.3629, 0.1663, 0.7055], ["Zn", 0.0072, 0.8297, 0.6594], ["Zr", 0.5521, 0.9437, 0.7192], ["O", 0.5755, 0.2332, 0.784], ["O", 0.8373, 0.6692, 0.6391], ["Zn", 0.5138, 0.0047, 0.8869], ["O", 0.654, 0.4797, 0.8065], ["O", 0.89, 0.7977, 0.7011], ["Zn", 0.7019, 0.3394, 0.882], ["O", 0.1447, 0.5256, 0.7508], ["Zn", 0.8131, 0.5101, 0.9367], ["Zn", 0.9717, 0.0749, 0.8793], ["Zn", 0.4803, 0.3233, 0.9445], ["O", 0.6715, 0.8293, 0.6383], ["O", 0.7333, 0.928, 0.7345], ["Zn", 0.6997, 0.7476, 0.7212], ["Zn", 0.8301, 0.0261, 0.9401], ["Zn", 0.5466, 0.4645, 0.7115], ["O", 0.3993, 0.8428, 0.6882], ["Zr", 0.2853, 0.7694, 0.7638], ["O", 0.6546, 0.3368, 0.9591], ["O", 0.5052, 0.9934, 0.6342], ["O", 0.4938, 0.9352, 0.8486], ["Zn", 0.8892, 0.6251, 0.7123], ["Zn", 0.8298, 0.0051, 0.6559], ["Zn", 0.0674, 0.3342, 0.7614], ["Zn", 0.0071, 0.3455, 0.6578], ["O", 0.5572, 0.6251, 0.6908], ["O", 0.2177, 0.0879, 0.7389], ["Zn", 0.9814, 0.5443, 0.767], ["O", 0.5007, 0.4866, 0.6382], ["O", 0.1676, 0.9868, 0.6868], ["Zn", 0.2689, 0.3754, 0.8497], ["Zn", 0.6739, 0.0853, 0.8351], ["O", 0.3566, 0.3283, 0.9132], ["Zn", 0.3475, 0.5077, 0.9436], ["O", 0.4908, 0.1532, 0.6787], ["O", 0.8664, 0.8672, 0.8726], ["O", 0.3636, 0.8251, 0.9066], ["O", 0.9907, 0.9961, 0.9588], ["O", 0.6888, 0.0168, 0.6832], ["Zr", 0.0245, 0.9914, 0.722], ["Zn", 0.8169, 0.479, 0.8261], ["Zn", 0.3168, 0.6618, 0.883], ["O", 0.1275, 0.5293, 0.9086], ["Zn", 0.7337, 0.3227, 0.7113], ["O", 0.3475, 0.6651, 0.6371], ["Zr", 0.3308, 0.1698, 0.8858], ["O", 0.4552, 0.3526, 0.8581], ["O", 0.7192, 0.4688, 0.6897], ["Zn", 0.0871, 0.5017, 0.7104], ["O", 0.9832, 0.7004, 0.9108], ["O", 0.8436, 0.6852, 0.959], ["O", 0.7002, 0.8069, 0.8031], ["O", 0.6727, 0.2644, 0.8412], ["O", 0.1151, 0.8805, 0.8207], ["O", 0.9918, 0.1487, 0.7427], ["Zn", 0.825, 0.6847, 0.8831], ["Zn", 0.1709, 0.6642, 0.9415], ["Zn", 0.6548, 0.1726, 0.9386], ["O", 0.4934, 0.2954, 0.7353], ["O", 0.9939, 0.5014, 0.6375], ["O", 0.8435, 0.0984, 0.8507], ["O", 0.315, 0.1502, 0.6348], ["O", 0.1653, 0.3562, 0.9586], ["O", 0.1687, 0.0224, 0.9103], ["O", 0.5154, 0.9997, 0.9616], ["Zn", 0.5007, 0.3153, 0.6551], ["O", 0.9088, 0.331, 0.6957], ["Zn", 0.168, 0.1854, 0.9384], ["O", 0.339, 0.31, 0.6832], ["Zn", 0.6665, 0.6582, 0.6559], ["Zn", 0.8174, 0.9068, 0.8365], ["Zn", 0.5286, 0.8172, 0.795], ["Zn", 0.8588, 0.1453, 0.7104], ["Zn", 0.4977, 0.5156, 0.8904], ["O", 0.6615, 0.0111, 0.9148], ["Zr", 0.3802, 0.1194, 0.7642], ["O", 0.9985, 0.989, 0.6373], ["Zn", 0.6575, 0.15, 0.6567], ["O", 0.0947, 0.7497, 0.7558], ["O", 0.174, 0.8269, 0.6391], ["O", 0.8399, 0.1749, 0.6375], ["O", 0.9967, 0.502, 0.9603], ["Zn", 0.8248, 0.4908, 0.6543], ["O", 0.5035, 0.4996, 0.963], ["O", 0.6741, 0.1481, 0.7326], ["O", 0.8417, 0.1908, 0.9607], ["O", 0.9311, 0.8879, 0.7596], ["Zn", 0.1536, 0.5546, 0.8226], ["O", 0.3119, 0.1723, 0.9617]]}, "definitions": "The barrier for holes is the channel's valence edge less the insulator's, and that for electrons is the insulator's conduction edge less the channel's. By our own rule, the glass's valence edge passes over one filled level for every 20 anions, which in oxides usually puts it 0.2 to 0.7 eV under the highest, and with nitrogen can put it further. Its conduction edge passes over up to as many empty levels that are spread over fewer than ten atoms.", "run_times": ["r²SCAN and HSE06 on the channel's crystal (4 atoms): 11 s on 16 vCPUs (Intel Xeon).", "melt, quench and vibrations of the glass with PET-MAD, 6 runs (132 atoms): 3,112 to 4,442 s each on 4 vCPUs (AMD EPYC).", "r²SCAN relaxation of the glass in the DFT code, 6 runs (132 atoms): 168 to 598 s each on 16 vCPUs (AMD EPYC).", "levels of the glass in the DFT code, once with HSE06 and twice with dielectric-dependent PBE0, 6 runs (132 atoms): 470 to 1,193 s each on 16 vCPUs (AMD EPYC, Intel Xeon).", "melt and quench of the insulator on the channel with PET-MAD, 10 runs (309 atoms): 808 to 10,649 s each on 16 vCPUs (AMD EPYC, Intel Xeon).", "r²SCAN relaxation of the stack in the DFT code, 10 runs (399 atoms): 396 to 1,175 s each on 16 vCPUs (AMD EPYC, Intel Xeon)."]}